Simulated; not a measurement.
{"formula": "Sc2InIrO8", "space_group": "Cmmm", "property": "band gap", "method": {"name": "HSE06, without phonons or spin–orbit coupling", "program": "dft", "known_error": "In our one test on a magnet of a 4d or 5d metal HSE06's gap was about 2 eV wider than the measured one, and in 44 magnetic insulators of 3d metals it missed by 0.7 eV on average."}, "notes": ["HSE06 with spin–orbit coupling isn't set up here for magnets.", "Spin–orbit coupling, which is left out, may change this gap.", "An atomic sphere holds only a third to three quarters of a 4d or 5d ion's spin.", "Coordinates of k are in the reciprocal axes of the conventional cell.", "The remaining notes are on the crystal's structure and ground state.", "Without a U, r²SCAN can turn an insulating oxide or halide with moments into a metal.", "The magnetic orders were compared without spin–orbit coupling, which is strong on Ir, and can change which is lowest.", "r²SCAN can give a metal moments that are too large, or that the real one lacks, and can choose the wrong order."], "caution": "Some of these results are doubtful; see the notes after them.", "structure": {"cell": {"a": 6.609, "b": 6.791, "c": 6.448}, "sites": [["Sc", "4k", 0, 0, 0.2452], ["In", "2b", 0.5, 0, 0], ["Ir", "2c", 0.5, 0, 0.5], ["O", "4g", 0.1928, 0, 0], ["O", "4h", 0.2137, 0, 0.5], ["O", "8n", 0, 0.3088, 0.2858]], "relaxed_in": "r²SCAN", "starting_structure": "a calculated one from the Alexandria database"}, "values": {"band_gap_eV": 0.73, "gap_type": "direct", "valence_top_at": "zone-boundary point k = (0, 0, 0.5)", "conduction_bottom_at": "zone-boundary point k = (0, 0, 0.5)", "least_direct_gap_eV": 0.73, "band_gap_with_spin_orbit_eV": null, "sizes_of_the_largest_moments_within_atomic_spheres_μB": {"Ir": 0.81, "O": 0.23}}, "ground_state": {"method": "r²SCAN", "program": "dft", "energy_above_hull_meV_per_atom": 93, "band_gap_eV": 0.0, "band_gap_with_spin_orbit_eV": 0.0, "magnetic_order": "ferromagnetic", "kind_of_order_is_decided_in_this_method": false}, "notes_on_the_results": {"notes": ["Both edges belong to the majority spin.", "HSE06 can hold up moments and open a false gap in a compound of a 4d or 5d metal that is really a metal, as many ruthenates and molybdates are.", "The structure was relaxed as a metal's, since r²SCAN leaves it no gap.", "The remaining notes are on the crystal's structure and ground state.", "The magnetic order is undecided, since the lowest states are too close to rank with confidence.", "Spin–orbit coupling takes the ground state's density of states at the Fermi level from 0.16 to 0.22 per eV per atom."]}, "run_times": {"this_property": ["HSE06 single point with band energies, 3 runs (12 atoms, 108 k-points, spin-polarised): from 51 s to 59 s (both of those: bands at 14 k-points) on 16 vCPUs (AMD EPYC), summing to 2.7 min.", "PBEsol+U single point, 6 runs (12 atoms, 3×3×3 k-mesh, spin-polarised): 6 to 8 s each on 4 vCPUs (AMD EPYC), summing to 45 s.", "PBEsol+U search for the lowest filling of the orbitals (12 atoms, 3×3×3 k-mesh, spin-polarised, light settings): 27 s on 4 vCPUs (AMD EPYC).", "Together these used 49 vCPU-minutes."]}}